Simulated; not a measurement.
{"formula": "K3ErCl6", "space_group": "P2_1/c", "property": "effective masses", "method": {"name": "r²SCAN+rVV10 without spin–orbit coupling or phonons, as the bare bands' conductivity masses, averaged over each edge's carriers at 300 K", "program": "Our DFT code and BoltzTraP2 26.3.1"}, "notes": ["A carrier's mass is the harmonic mean over directions.", "The distance to the next band is the least at one k-point, among the states within 0.1 eV of the edge.", "A density-of-states mass gives the effective density of states at 300 K, and can lie under the conductivity mass where a band isn't parabolic.", "Real 4f levels, which are left out, can lie within the gap, and then take the place of a band edge.", "Values are capped at 50 mₑ. A heavier mass is only rough, and the interpolation's noise can make it far too light.", "The remaining notes are on the crystal's structure and ground state.", "Er is calculated as trivalent, with its 4f electrons held in the core, so their moment and levels are left out. Its PAW file is pslibrary's, regenerated with an added f projector that was set by agreement with VASP.", "The gap in r²SCAN+rVV10 is usually too narrow, but the 4f levels that are left out, above all Pr's and Tb's, can really lie inside a wide gap, and make the real one narrower still."], "caution": "Some of these results are doubtful; see the notes after them.", "structure": {"cell": {"a": 12.921, "b": 7.667, "c": 12.316, "beta": 110.34}, "sites": [["K", "4e", 0.1099, 0.0454, 0.3745], ["K", "4e", 0.3146, 0.0524, 0.7668], ["K", "4e", 0.321, 0.5814, 0.6083], ["Er", "2a", 0, 0, 0], ["Er", "2d", 0.5, 0, 0.5], ["Cl", "4e", 0.1024, 0.0274, 0.8541], ["Cl", "4e", 0.1065, 0.7049, 0.0777], ["Cl", "4e", 0.1552, 0.1706, 0.1518], ["Cl", "4e", 0.3324, 0.6988, 0.8889], ["Cl", "4e", 0.3549, 0.2325, 0.5018], ["Cl", "4e", 0.4998, 0.6334, 0.1959]], "relaxed_in": "r²SCAN+rVV10", "starting_structure": "a measured one from the Crystallography Open Database"}, "values": {"electron_mass_mₑ": 2.1, "electron_masses_by_direction_mₑ": {"at 10° from the normal to the ab plane": 1.8, "along b": 2.0, "at 10° from a": 2.5}, "electron_density_of_states_mass_mₑ": 1.4, "effective_density_of_conduction_states_at_300_K_per_cm3": 4e+19, "conduction_bottom_at": "Γ", "distance_to_the_next_conduction_band_eV": 0.06, "hole_mass_mₑ": 9.2, "hole_masses_by_direction_mₑ": {"along c": 4.5, "along b": 11, "normal to the bc plane": "over 50"}, "hole_density_of_states_mass_mₑ": 8.4, "effective_density_of_valence_states_at_300_K_per_cm3": 6.1e+20, "valence_top_at": "Γ", "distance_to_the_next_valence_band_eV": 0.0}, "ground_state": {"method": "r²SCAN+rVV10", "program": "our DFT code", "energy_above_hull_meV_per_atom": 3, "magnetic_order_without_4f_moments": "none"}, "notes_on_the_results": {"notes": ["Holes, whose edge lies at Γ: 4.54 mₑ along c, 10.7 along b and 95 normal to the bc plane, with a harmonic mean of 9.25. Their density-of-states mass, with all bands and valleys, is 8.43 mₑ. At the edge's own wavevector, the next band lies 0.07 eV lower. Among the states within 0.1 eV of the edge, that vertical distance falls to zero."], "on_the_method": {"known_error": "We have no test on bands as narrow as its holes', whose masses depend strongly on the functional, and whose real carriers often hop as small polarons."}}, "run_times": {"this_property": ["Our DFT code, r²SCAN+rVV10 single point with band energies, 5 runs (40 atoms, 12 k-points): from 26 s (bands at 18 k-points) to 2.6 min (bands at 320 k-points) on 16 vCPUs (AMD EPYC), summing to 8.8 min.", "BoltzTraP2, band interpolation and Boltzmann transport (40 atoms, 33 bands, 375 irreducible k-points): 5 s on 4 vCPUs (AMD EPYC).", "Together these used 2.4 vCPU-hours."]}}